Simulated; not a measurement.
{"fragment": "Al(CH3)Cl", "formula": "AlCH3Cl", "covered_by": "C*, 13 in the cell, or 9.3 a nm²", "face": "Al₃Ta(110)", "about": "Part of a network of reactions for the thermal atomic layer deposition of Al3Ta on itself. The slab was cut from the crystal at rev-vdW-DF2's lattice (a = 3.846, c = 8.550 Å), and is 8.1 Å thick, with its lowest 57% of atoms held and Al outermost. In rev-vdW-DF2 it had the lowest surface energy of 23 endings of 9 low-index faces that aren't polar, each in its smallest cell, at chemical potentials midway between those of the film's equilibria with its two neighbouring solids. In rev-vdW-DF2's tests of this slab with Cl, CO and an adatom, a finer k-mesh than the energies' moved an energy of adsorption by up to 0.01 eV (0.7%), a wider cell (where the site was the same) by 0.01 eV (0.6%), and more held layers by 0.04 eV (2.3%), where the percentages are of those energies' mean size.", "method": "Plane-wave PAW DFT in our DFT code. rev-vdW-DF2 made the structures and vibrations, from starts that learned potentials proposed, and r²SCAN+rVV10, optB88-vdW and RPBE are single points on those structures. optB88-vdW is close kin to rev-vdW-DF2, so their agreement shows little. RPBE has no dispersion, so it binds large fragments too weakly, to the slab and to each other. A star marks what is adsorbed. Energies are electronic, with no zero-point energy unless they say so. PET-MAD ran with D3 dispersion. The slab is Al66Ta18, with its lowest 48 atoms held, in a cell of 1.40 nm² by 25 Å, with a dipole correction. Its k-mesh is 2×2 shifted for structures and 3×3 for energies, which are extrapolated from a Gaussian smearing of 0.2 eV. Each energy had a search for lower electronic states. rev-vdW-DF2's also tested for a magnet, and the other methods have spin only where it found one. In a bond or a structure the slab's atoms are marked (s) and the layer's (l), and z is from the slab's highest atom under the layer alone. Atoms count as bonded within 1.22 times the sum of their covalent radii plus 0.1 Å, and hollows of different stacking aren't told apart. Wavenumbers are with the slab held still, so by the reduced mass the stretch of a bond to one of its atoms is too low, by up to about half where that atom is much the lighter. The layer is held still too, so the stretch of a heavy atom's bond to one of its light atoms can be several times too low. The layer's copies are spectators, and whatever the equation names is added to them. Every structure has that same count, which stay whole on the slab but are arranged anew, and its energy is taken against the layer alone, as its own search arranged it, which needn't be the lowest way. What is added can squeeze the spectators into the rest of a small cell, which can cost more than on a wide face at this coverage. Only a metal atom that is added, bare or in a complex, may bond to spectators, and not if one of its ligands is their like. Any other bond to one counts as another species, and so as another step. Whether such a layer would form, or last at a process's temperature, isn't tested here.", "the_layer_alone_in_rev-vdW-DF2": {"copies_by_their_bonds": {"C to 4 Al and 1 Ta": 7, "C to 3 Al and 1 Ta": 4, "C to 5 Al and 2 Ta": 1, "C to 4 Al and 2 Ta": 1}, "copies_under_a_slab_atom": 6, "it_rebuilds_the_face": "It moves atoms of the slab by up to about 1.7 Å."}, "known_errors": ["Against 9 binding energies of H, O and small molecules on Ru, Rh and Ir, derived from measurements, the mean absolute error was 0.33 eV (29% of the mean size) in rev-vdW-DF2, 0.49 (43%) in r²SCAN+rVV10, 0.33 (29%) in optB88-vdW and 0.29 (25%) in RPBE. In rev-vdW-DF2, all of them were too strong. RPBE's error is mostly that of NH₃ and two alkanes, which it binds too weakly or not at all. In rev-vdW-DF2, 7 differences between them of over 0.2 eV (0.61 on average) were 25% off, and 100% had the right sign. So rev-vdW-DF2 missed our pass mark (0.2 eV and 25%, with differences under 50% off and 85% right in sign). Trends between faces are barely tested. No measured case had a halogen, a precursor or a large ligand, or was on Mo or a compound.", "In all 26 whole reactions that were checked against tabulated enthalpies (of metal halides, carbonyls and RuO₄), all four methods put the way from the gaseous precursor to the film too far uphill, by a mean 1.6 to 1.9 eV a molecule (47% to 57% of the mean size). Their spread doesn't show this error, and how it's shared among the steps is unknown.", "That check is of clean faces. Among spectators only two values were checked, water's binding among O on Ru and CO's barrier to burning among O on Rh (with 0.44 of a layer, against the measured 0.5), and the mean absolute error was 0.18 eV (20% of the mean size) in rev-vdW-DF2, 0.33 (37%) in r²SCAN+rVV10, 0.18 (21%) in optB88-vdW and 0.27 (30%) in RPBE. These are too few for a pass.", "A lower arrangement may exist. A fragment that is no step's reactant has seldom had such a start.", "Of 161 random states and tops on covered faces, a search twice as long from another seed found one lower by over 0.1 eV for 29 (18%), by 1.12 eV at most, and only a higher one for 25. It found one for 1 of the 2 that had none.", "In 14 random cases with no spin in the narrower cells, VASP's r²SCAN+rVV10 gave the saddles' heights over their two ends within 0.008 eV of this program's on average (1.0% of their mean size), and 0.04 eV at worst."], "search": "The learned potential PET-MAD relaxed 124 starts, and then 64 changes to the lowest. Some were set aside, as two spectators came within bonding distance (76 starts); it broke up (9 starts); one of the slab's atoms left its site (9 starts). Another learned potential relaxed the lowest again. DFT relaxed 5 of the proposed structures.", "reaction": "Al(solid) + CH4(g) + HCl(g) → Al(CH3)Cl* + H2(g)", "its_energy_eV": {"covered": {"rev-vdW-DF2": -2.38, "r²SCAN+rVV10": -2.71, "optB88-vdW": -2.67, "RPBE": -1.76, "range": "0.95 eV, 40% of their mean size (0.33 eV without RPBE)", "signs": "agree"}, "clean": {"rev-vdW-DF2": -1.45, "r²SCAN+rVV10": -1.51, "optB88-vdW": -1.6, "RPBE": -0.86}}, "rise_from_the_clean_face_eV": {"rev-vdW-DF2": -0.93, "r²SCAN+rVV10": -1.2, "optB88-vdW": -1.07, "RPBE": -0.9, "range": "0.30 eV, 29% of their mean size (0.27 eV without RPBE)", "signs": "agree"}, "in_rev-vdW-DF2": {"bonded": "Al to 1 Ta; Cl to 1 Al; Al to a spectator's C (×2)", "bonded_on_the_clean_face": "Al to 4 Al and 1 Ta; Cl to 1 Al", "bonds_to_the_slab_Å": {"Al1–Ta(s)": [2.74], "Cl6–Al(s)": [2.35]}, "own_bonds_Å": {"Al1–C2": 1.96, "C2–H3": 1.1, "C2–H4": 1.1, "C2–H5": 1.1, "Al1–Cl6": 2.52}, "bader_charge_e": "not given, as its basins were doubtful", "work_function_eV": {"the_layer_alone": 3.86, "with_it": 4.07}, "to_the_nearest_spectators_Å": ["Al1–C(l) 1.96", "Al1–C(l) 2.02", "Cl6–C(l) 3.62"], "structure_Å": "Al1 0.00 0.00 0.36; C2 0.54 -0.95 1.98; H3 0.80 -1.99 1.74; H4 1.41 -0.47 2.45; H5 -0.28 -0.97 2.73; Cl6 -0.24 2.39 1.11; Ta(s) -0.62 0.52 -2.25; Al(s) -0.34 3.42 -0.99; C(l) 1.12 0.39 -1.20; C(l) -1.44 -0.74 -0.85; C(l) -1.54 5.04 -0.98"}, "doubts": ["Some of these results are doubtful; see the notes after them."], "notes_on_the_results": {"doubts": ["Al(CH3)Cl*, with the layer, moves an atom of the slab by about 1.84 Å, so it doesn't simply lie on the face as that was cut.", "In rev-vdW-DF2 2 of 5 starts of Al(CH3)Cl* didn't stay as they were. The lowest of those became Al(CH3)* + Cl*, 0.91 eV below the given state, which may be short-lived."]}, "run_times": ["a search for a fragment's layers with the learned potential PET-MAD (102 atoms): 2,537 s on 16 vCPUs (AMD EPYC).", "anneals by molecular dynamics, and relaxations with a learned potential, and not DFT (97 atoms): 112 s on one shared H100.", "relaxations with a learned potential, and not DFT, 2 runs (97 to 103 atoms): 2 s each on one shared H100.", "rev-vdW-DF2 relaxation of a slab in our DFT code, 10 runs (97 to 103 atoms): 92 to 738 s each on 16 vCPUs (AMD EPYC, Intel Xeon).", "rev-vdW-DF2 single point on a slab in our DFT code, with a search for lower electronic states, 4 runs (97 to 103 atoms): 45 to 343 s each on 16 vCPUs (AMD EPYC, Intel Xeon).", "a search for a fragment's poses with the learned potential PET-MAD (90 atoms): 545 s on 16 vCPUs (Intel Xeon).", "a search for a fragment's poses among spectators with the learned potential PET-MAD (103 atoms): 1,178 s on 16 vCPUs (AMD EPYC).", "r²SCAN+rVV10 single point on a slab in our DFT code, with a search for lower electronic states, 2 runs (97 to 103 atoms): 138 to 309 s each on 16 vCPUs (AMD EPYC, Intel Xeon).", "optB88-vdW single point on a slab in our DFT code, with a search for lower electronic states, 2 runs (97 to 103 atoms): 51 to 83 s each on 16 vCPUs (Intel Xeon).", "RPBE single point on a slab in our DFT code, with a search for lower electronic states, 2 runs (97 to 103 atoms): 43 s each on 16 vCPUs (AMD EPYC).", "rev-vdW-DF2 force constants of an adsorbate by finite differences in our DFT code (103 atoms): 604 s on 16 vCPUs (AMD EPYC)."]}